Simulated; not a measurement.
{"formula": "PbCo2F8", "space_group": "I-42m", "property": "effective masses", "method": {"name": "r²SCAN+U without spin–orbit coupling or phonons, as the bare bands' conductivity masses, averaged over each edge's carriers at 300 K", "program": "The DFT code and BoltzTraP2 26.3.1"}, "notes": ["A carrier's mass is the harmonic mean over directions.", "The distance to the next band is the least at one k-point, among the states within 0.1 eV of the edge.", "Spin–orbit coupling on its heavy atoms can change the masses markedly.", "The moments are held in their order, which a real crystal may have lost at 300 K. Another order, even of nearly the same energy, can halve or double a heavy mass.", "Values are capped at 50 mₑ. A heavier mass is only rough, and the interpolation's noise can make it far too light.", "These masses can depend strongly on the U, and with the same U two codes differed by a quarter in one of our tests. Real carriers in such a crystal may hop as small polarons, which are left out.", "Coordinates of k are in the reciprocal axes of the conventional cell.", "The remaining notes are on the crystal's structure and ground state.", "In our tests on five chlorides and bromides, the gap in r²SCAN with a U was up to 1.5 eV too narrow. We have tested no fluoride, whose gap may be several eV too narrow.", "r²SCAN+U can choose the wrong magnetic order, or give one to a crystal that really has none."], "caution": "Some of these results are doubtful; see the notes after them.", "values": {"electron_mass_mₑ": 8.1, "electron_masses_by_direction_mₑ": {"in the ab plane": 5.6, "along c": "over 50"}, "electron_density_of_states_mass_mₑ": 7.9, "effective_density_of_conduction_states_at_300_K_per_cm3": 5.6e+20, "conduction_bottom_at": "Γ", "distance_to_the_next_conduction_band_of_its_spin_eV": 0.17, "hole_mass_mₑ": 2.1, "hole_masses_by_direction_mₑ": {"in the ab plane": 1.7, "along c": 4.2}, "hole_density_of_states_mass_mₑ": 5.4, "effective_density_of_valence_states_at_300_K_per_cm3": 3.2e+20, "valence_top_at": "near k = (0.23, 0.23, 1)", "distance_to_the_next_valence_band_of_its_spin_eV": 0.6}, "structure": {"cell": {"a": 4.794, "c": 12.549}, "sites": [["Pb", "2a", 0, 0, 0], ["Co", "4e", 0, 0, 0.3049], ["F", "8i", 0.1948, 0.1948, 0.4073], ["F", "8i", 0.2054, 0.2054, 0.1966]], "relaxed_in": "r²SCAN+U (U = 2.3 eV on Co)", "starting_structure": "a calculated one from the Open Quantum Materials Database"}, "ground_state": {"method": "r²SCAN+U", "program": "dft", "energy_above_hull_meV_per_atom": 25, "magnetic_order": "antiferromagnetic"}, "notes_on_the_results": {"notes": ["Electrons, whose edge lies at Γ: 5.60 mₑ in the ab plane and 66 along c, with a harmonic mean of 8.05. Their density-of-states mass, with all bands and valleys, is 7.95 mₑ. At the edge's own wavevector, the next band of its spin lies 0.25 eV higher. Among the states within 0.1 eV of the edge, that vertical distance falls to about 0.17 eV.", "The gap of these bands, 1.68 eV, is well under HSE06's, 2.96, but HSE06 can overstate the gaps of such compounds, so either may be the nearer.", "The remaining notes are on the crystal's structure and ground state.", "The crystal's relaxation began in space group I-4 with 11 atoms in the primitive cell, and ended within 0.03 Å of the higher symmetry of space group I-42m.", "By learned potentials' estimate, a mixture with Pb₅Co₃F₁₉ (structure by analogy, space group Cc), which is large and not calculated here, lies about 8 meV per atom below the lowest calculated mixture of competing phases. That is too little for an estimate to count, so the energy above the hull may be too low. The estimate rests on a structure that a learned potential relaxed, and DFT didn't."], "on_the_method": {"known_error": "We have no test on magnets or on bands as narrow as its electrons', whose masses depend strongly on the functional and the U, and whose real carriers often hop as small polarons."}}, "run_times": {"this_property": ["r²SCAN+U single point with band energies, 5 runs (11 atoms, 256 k-points, spin-polarised): from 22 s (bands at 79 k-points) to 55 s (bands at 320 k-points) on 16 vCPUs (Intel Xeon), summing to 3.2 min.", "r²SCAN+U single point with band energies (11 atoms, 256 k-points, bands at 1 k-point, spin-polarised): 55 s on 4 vCPUs (Intel Xeon).", "BoltzTraP2, band interpolation and Boltzmann transport (11 atoms, 6 bands, 576 irreducible k-points): 11 s on 4 vCPUs (AMD EPYC).", "Together these used 56 vCPU-minutes."]}}